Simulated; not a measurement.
{"formula": "Hf3CoNi2Al3", "space_group": "P-62m", "property": "Bader charges", "method": {"name": "r²SCAN, with Bader's analysis of the density", "program": "our DFT code", "known_error": "In our tests on over 100 crystals, our DFT code's and VASP's mean charges of an element differed by 0.01 e in the median, and by about 0.3 e at most, in perchlorates, where our DFT code's match a calculation with all the electrons."}, "notes": ["A Bader charge is not an oxidation state: in a salt it's usually smaller, and in an alloy it also counts how the atoms share the space.", "Our own script averages the atoms' charges, and gives any maximum of the density on a bond between two like atoms of a non-metal or metalloid to those atoms.", "Electrons between the atoms, as in an electride, count as an atom's unless the density has a maximum there.", "The values leave out spin–orbit coupling.", "The remaining notes are on the crystal's structure and ground state.", "r²SCAN puts the magnetic metals Cr, Fe and Co too low in energy beside many of their compounds, so one that has been made can seem unstable, most of all where that element is among its competing phases."], "values": {"mean_charges_e": {"Hf": 1.52, "Co": -3.33, "Ni": -2.4, "Al": 1.2}, "mean_basin_volumes_Å3": {"Hf": 14.2, "Co": 24.6, "Ni": 21.5, "Al": 9.4}}, "structure": {"cell": {"a": 6.767, "c": 3.488}, "sites": [["Hf", "3f", 0.4091, 0, 0], ["Co", "1a", 0, 0, 0], ["Ni", "2d", "1/3", "2/3", 0.5], ["Al", "3g", 0.7519, 0, 0.5]], "relaxed_in": "r²SCAN", "starting_structure": "a calculated one from the Open Quantum Materials Database"}, "ground_state": {"method": "r²SCAN", "program": "our DFT code", "energy_above_hull_meV_per_atom": 23, "magnetic_order": "none"}, "run_times": {"this_property": ["Our DFT code, r²SCAN single point with Bader charges (9 atoms, 896 k-points): 72 s on 4 vCPUs (AMD EPYC)."]}}